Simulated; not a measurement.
{"formula": "FeIrAl2", "space_group": "Fm-3m", "property": "magnetic ordering temperature, exchange couplings and magnons", "method": {"name": "r²SCAN linear response, with a classical Monte Carlo", "program": "The DFT code and UppASD 6.0.2"}, "notes": ["The spins are turned slightly, with all the electrons free to relax, and the energy is mapped on E = −Σ J e·e over pairs of unit vectors, so a positive J favours parallel spins.", "The Curie–Weiss temperature is much rougher than an ordering temperature, and can have the wrong sign where couplings compete.", "A coupling's neighbours are the number of such pairs that an atom of its first site has, on average.", "The values leave out spin–orbit coupling.", "The remaining notes are on the crystal's structure and ground state.", "r²SCAN puts the magnetic metals Cr, Fe and Co too low in energy beside many of their compounds, so one that has been made can seem unstable, most of all where that element is among its competing phases.", "r²SCAN can give a metal moments that are too large, or that the real one lacks, and can choose the wrong order."], "caution": "Some of these results are doubtful; see the notes after them.", "structure": {"cell": {"a": 5.88}, "sites": [["Fe", "4a", 0, 0, 0], ["Ir", "4b", 0.5, 0.5, 0.5], ["Al", "8c", 0.25, 0.25, 0.25]], "relaxed_in": "r²SCAN", "starting_structure": "a calculated one from the Open Quantum Materials Database"}, "values": {"neel_temperature_K": 320, "mean_field_temperature_K": 396, "curie_weiss_temperature_K": 20, "model_keeps_the_order": true, "magnon_bandwidth_meV": 243, "fastest_magnon_speed_km_per_s": 97, "mean_spins_with_what_they_induce_μB": {"Fe": 1.05}, "chief_couplings": [{"pair": "Fe–Fe", "distance_Å": 4.16, "neighbours": 6, "spins": "parallel", "J_meV": 2.6}, {"pair": "Fe–Fe", "distance_Å": 4.16, "neighbours": 6, "spins": "opposed", "J_meV": 0.3}, {"pair": "Fe–Fe", "distance_Å": 5.88, "neighbours": 6, "spins": "opposed", "J_meV": -13.9}, {"pair": "Fe–Fe", "distance_Å": 7.2, "neighbours": 24, "spins": "half opposed", "J_meV": 1.3}, {"pair": "Fe–Fe", "distance_Å": 8.32, "neighbours": 6, "spins": "parallel", "J_meV": 1.2}, {"pair": "Fe–Fe", "distance_Å": 8.32, "neighbours": 6, "spins": "parallel", "J_meV": -0.2}, {"pair": "Fe–Fe", "distance_Å": 9.3, "neighbours": 24, "spins": "half opposed", "J_meV": 1.4}, {"pair": "Fe–Fe", "distance_Å": 11.0, "neighbours": 24, "spins": "half opposed", "J_meV": -0.32}, {"pair": "Fe–Fe", "distance_Å": 11.0, "neighbours": 24, "spins": "half opposed", "J_meV": -0.12}, {"pair": "Fe–Fe", "distance_Å": 11.76, "neighbours": 6, "spins": "parallel", "J_meV": 1.2}]}, "ground_state": {"method": "r²SCAN", "program": "dft", "energy_above_hull_meV_per_atom": 40, "magnetic_order": "antiferromagnetic"}, "notes_on_the_results": {"notes": ["In this calculation it is a metal.", "All of one atom's couplings add up to: Fe +113 meV. In such a sum each counts as positive where it favours this order. The model fades them out between 12 and 24 Å, and each sum is of the faded ones, though the chief couplings are given whole. Pairs that the crystal's symmetry relates have different couplings in this order, which no Heisenberg model on a rigid lattice would give. The couplings are therefore averaged for all but the magnons, and then add up to: Fe +102 meV. In the model, parallel spins lie 49 meV per spin above this order, with the structure held.", "In the model this order is stable against every small turn, so no spiral, canting or other order lies lower.", "Moments this small change their size as they turn, which the model leaves out, so the temperatures may be wrong by a factor of two or more. Couplings that oppose this order cancel 35% of those that favour it. The Monte Carlo's figure is sensitive to errors in that share.", "The magnons are from linear spin-wave theory without anisotropy. The higher magnons would be broadened by the electrons' spin flips. The model holds these small moments at a fixed size, so its magnons may be far off.", "The response is on a k-mesh of 864 points, with a smearing of 0.1 eV.", "A metal's distant couplings converge slowly. In our test on 142 metals of up to 16 atoms, by the force theorem, a k-mesh 1.5 times as fine, with the couplings faded out by 36 Å, changed the mean-field temperature by a median 1%. It changed those stiffnesses and magnon speeds that we would give as values by a median 3%, and one in ten by over 14%, and it reversed the order's stability against small turns in 9 of the metals."]}, "run_times": {"this_property": ["r²SCAN single point (8 atoms, 196 k-points, spin-polarised, light settings): 7 s on 4 vCPUs (AMD EPYC).", "r²SCAN single point with exchange couplings (8 atoms, 864 k-points, spin-polarised): 13 min on 4 vCPUs (Intel Xeon).", "UppASD, classical Heisenberg Monte Carlo temperature scan with the model's ground state and spin waves (2 spins and 1,156 couplings per cell, supercells of some thousands of spins): 4.6 min on 4 vCPUs (AMD EPYC).", "Together these used 72 vCPU-minutes."]}}